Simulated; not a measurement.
{"formula": "Zr4CuGa3", "space_group": "Pmm2", "property": "electric field gradients and quadrupole couplings", "method": {"name": "r²SCAN", "program": "dft", "known_error": "In our tests on 74 crystals, 83 quadrupole couplings of various elements lay typically 10% from the measured ones, and within 25% four times in five, though small ones can be far off."}, "notes": ["The gradients are for atoms at rest. Vzz is the tensor's principal value of largest size. A coupling is the size of eQVzz/h, for the isotope's tabulated quadrupole moment Q (Stone, IAEA, INDC(NDS)-0833, 2021). A site's number counts its element's sites in the structure's order."], "caution": "Some of these results are doubtful; see the notes after them.", "values": {"sites": {"Zr1": {"Vzz_1e21_V_per_m2": -1.78, "asymmetry": 0.39, "isotope": "91Zr", "quadrupole_coupling_size_MHz": 7.58, "highest_NQR_line_MHz": 2.21}, "Zr2": {"Vzz_1e21_V_per_m2": -1.52, "asymmetry": 0.29, "isotope": "91Zr", "quadrupole_coupling_size_MHz": 6.45, "highest_NQR_line_MHz": 1.9}, "Zr3": {"Vzz_1e21_V_per_m2": 0.4, "asymmetry": 0.05, "isotope": "91Zr", "quadrupole_coupling_size_MHz": 1.71, "highest_NQR_line_MHz": 0.513}, "Zr4": {"Vzz_1e21_V_per_m2": 0.92, "asymmetry": 0.2, "isotope": "91Zr", "quadrupole_coupling_size_MHz": 3.92, "highest_NQR_line_MHz": 1.17}, "Cu": {"Vzz_1e21_V_per_m2": 1.96, "asymmetry": 0.88, "Vzz_axis": "along a", "isotope": "63Cu", "quadrupole_coupling_size_MHz": 10.4, "highest_NQR_line_MHz": 5.83}, "Ga1": {"Vzz_1e21_V_per_m2": -1.89, "asymmetry": 0.22, "isotope": "69Ga", "quadrupole_coupling_size_MHz": 7.82, "highest_NQR_line_MHz": 3.94}, "Ga2": {"Vzz_1e21_V_per_m2": -2.33, "asymmetry": 0.8, "isotope": "69Ga", "quadrupole_coupling_size_MHz": 9.61, "highest_NQR_line_MHz": 5.29}, "Ga3": {"Vzz_1e21_V_per_m2": 2.29, "asymmetry": 0.73, "isotope": "69Ga", "quadrupole_coupling_size_MHz": 9.47, "highest_NQR_line_MHz": 5.14}}}, "structure": {"cell": {"a": 3.841, "b": 3.844, "c": 10.247}, "sites": [["Zr", "1a", 0, 0, 0], ["Zr", "1b", 0, 0.5, 0.2941], ["Zr", "1c", 0.5, 0, 0.5043], ["Zr", "1d", 0.5, 0.5, 0.7923], ["Cu", "1a", 0, 0, 0.7254], ["Ga", "1b", 0, 0.5, 0.5714], ["Ga", "1c", 0.5, 0, 0.2274], ["Ga", "1d", 0.5, 0.5, 0.0686]], "relaxed_in": "r²SCAN", "starting_structure": "a calculated one from the Alexandria database"}, "ground_state": {"method": "r²SCAN", "program": "dft", "energy_above_hull_meV_per_atom": 48, "magnetic_order": "none"}, "notes_on_the_results": {"notes": ["By Löwdin's projections, Cu's d orbitals hold 9.60 electrons, and dxy + dx²−y² − (dxz + dyz)/2 − dz² is −0.01, with z along the axis of Vzz. These counts move charge from anions to cations, so they compare only between sites with like neighbours, and to about 0.03 electron. A positive imbalance makes Vzz more positive, but uneven p orbitals, which aren't counted, often outweigh it.", "At Zr1, Zr2, Zr3, Zr4, Ga1, Ga2 and Ga3, a coarser mesh of k-points may change the gradient by up to a quarter, or by 0.04 × 10²¹ V/m² where it is small.", "Where the asymmetry is near 1, Vzz's sign and axis say little."]}, "run_times": {"this_property": ["r²SCAN single point with electric field gradients, 2 runs (8 atoms): 22 s (1,300 k-points) and 41 s (2,560 k-points) on 16 vCPUs (AMD EPYC).", "r²SCAN single point (8 atoms, 616 k-points): 64 s on 4 vCPUs (AMD EPYC).", "Together these used 21 vCPU-minutes."]}}